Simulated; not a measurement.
{"formula": "MnCo5Ga4", "space_group": "P4/mmm", "property": "plasma frequency and Fermi velocity", "method": {"name": "r²SCAN", "program": "The DFT code and BoltzTraP2 26.3.1", "known_error": "In our tests on 28 metals, its plasma frequencies missed the measured ones by 13% in the median and were mostly too high, most of all in the magnets Fe and FeSn, at 1.7 and 2.6 times the measured."}, "notes": ["BoltzTraP2 interpolated the bands from 455 irreducible k-points. The sums over the Fermi surface are at 300 K, without spin–orbit coupling. The plasma frequency is Drude's, unscreened. All electrons are taken to have one mean free path λ, which isn't calculated. Correlations that make electrons heavier are left out.", "These are the figures of the magnetic order that is given, and can change much with that order.", "The remaining notes are on the crystal's structure and ground state.", "r²SCAN puts the magnetic metals Cr, Fe and Co too low in energy beside many of their compounds, so one that has been made can seem unstable, most of all where that element is among its competing phases.", "r²SCAN can give a metal moments that are too large, or that the real one lacks, and can choose the wrong order."], "structure": {"cell": {"a": 2.887, "c": 14.03}, "sites": [["Mn", "1a", 0, 0, 0], ["Co", "1d", 0.5, 0.5, 0.5], ["Co", "2h", 0.5, 0.5, 0.1017], ["Co", "2h", 0.5, 0.5, 0.3012], ["Ga", "2g", 0, 0, 0.1981], ["Ga", "2g", 0, 0, 0.4]], "relaxed_in": "r²SCAN", "starting_structure": "a calculated one from the Alexandria database"}, "values": {"plasma_frequency_eV": 3.91, "rms_fermi_velocity_1e5_m_per_s": 4.39, "resistivity_times_mean_free_path_1e-16_ohm_m2": 14.9, "lowest_plasma_frequency_eV": 2.29, "highest_plasma_frequency_eV": 4.51, "resistivity_times_mean_free_path_along_best_axis_1e-16_ohm_m2": 11.3, "resistivity_times_mean_free_path_along_worst_axis_1e-16_ohm_m2": 40.4, "spin_polarisation_of_current_percent": 3}, "ground_state": {"method": "r²SCAN", "program": "dft", "energy_above_hull_meV_per_atom": 12, "magnetic_order": "ferrimagnetic"}, "notes_on_the_results": {"notes": ["The plasma frequency is 4.51 eV in the ab plane and 2.29 along c, with a root mean square of 3.91.", "The resistivity times λ is 11.3 × 10⁻¹⁶ Ω m² in the ab plane and 40.4 along c, with a harmonic mean of 14.9.", "The mean plasma frequency is 2.80 eV for the majority spin and 2.73 eV for the minority spin, which add in squares. In these sums the two spins have 0.20 and 0.15 states per eV and atom, with root-mean-square velocities of 4.17 and 4.67 × 10⁵ m/s. With one relaxation time, the current's spin polarisation is 3%, in favour of the majority spin."]}, "run_times": {"this_property": ["r²SCAN single point with band energies, 5 runs (10 atoms, 864 k-points, spin-polarised): from 13 s (bands at 84 k-points) to 28 s (bands at 455 k-points) on 16 vCPUs (AMD EPYC), summing to 1.9 min.", "BoltzTraP2, band interpolation and Boltzmann transport, 3 runs (10 atoms, 19 bands): from 8 s (84 irreducible k-points) to 10 s (455 irreducible k-points) on 4 vCPUs (Intel Xeon), summing to 26 s.", "Together these used 32 vCPU-minutes."]}}